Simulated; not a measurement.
{"material": "amorphous SiO₂/largely crystalline HfO₂ with an oxide layer of 50% Ce and 50% Sr", "family": "dipole layers between amorphous silica and largely crystalline hafnia", "design": {"dopant": "Sr", "codopant": "Ce", "share": 50}, "added_cations_1e14_per_cm2": {"Ce": 3.63, "Sr": 3.63}, "method": "Learned potentials made this structure. NEP89 quenched the two films, and PET-MAD relaxed them, and then, with every mass set to 25 u, melted the middle of the stack at 5000 K, held it at 3200 K for 4.5 ps, cooled it to 1400 K in 9 ps and then to 100 K, and relaxed it. r²SCAN at 500 eV (PAW, Γ point, dipole correction) then relaxed it for up to 12 steps, towards 0.12 eV/Å. Atoms tagged 0 stayed where the potentials put them, and those tagged 2 moved as one body. The undoped stacks' and crystalline oxides' values were calculated beforehand in the DFT code, with the same PAW files. A threshold shift is the vacuum step of a blank, which is the same stack with a layer of HfO₂, less this stack's.", "check_against_measurements": "This method missed its check: for six elements, differences between mean shifts were 0.32 V off, where 0.25 was allowed and predicting no change gives 0.44. That supports a large change's direction, and not its size. The other quantities are unchecked. No measured shift was compared for Ce. Measured with Sr alone, in other stacks: the most negative of five caps of unknown dose (Kirsch et al., Applied Physics Letters, 2008), whose shifts were 0.25 to 0.6 V in size (Sivasubramani et al., VLSI Symposium 2007).", "limits": "There is no silicon channel, gate metal or fixed charge, and the layer was put at the interface by hand. The potentials have no explicit long-range electrostatics. PET-MAD's energies favour large dipoles more than r²SCAN's do, so it probably exaggerates differences between layers. The slab's free faces can set its gap. The melt's height is fixed by an assumed volume for each oxide, which the added thickness mostly repeats.", "note": "This is one small glass. Its step scatters from glass to glass by 0.6 to 1.2 V, depending on the layer, so only the mean of many is a prediction. A state's shares are as the DFT code divides it among the atoms, and another division would give other shares.", "zero_of_the_shifts": "The blank only adds HfO₂ to HfO₂, which should shift nothing, yet its vacuum step lies 0.26 ± 0.05 V from that of the stack with no layer, for an unknown cause. So the zero of these shifts is unsure by about that much, and those from the blank were mostly more negative than the measured ones.", "threshold_shift_of_all_cells_V": {"mean": -0.709, "standard_error": 0.071, "cells": 123, "mean_from_the_stack_with_no_layer": -0.44}, "r2SCAN": {"vacuum_step_hafnia_less_silica_eV": -1.452, "slab_gap_eV": 1.131, "highest_filled_state_shares": {"O": 0.94, "Si": 0.04, "Hf": 0.0, "Ce": 0.01, "Sr": 0.01}, "lowest_empty_state_shares": {"O": 0.03, "Si": 0.0, "Hf": 0.0, "Ce": 0.96, "Sr": 0.0}, "threshold_shift_V": -0.136, "largest_force_left_eV_per_angstrom": 0.082, "dopants": {"Ce": {"effective_coordination_number": 3.41, "oxygen_bond_angstrom": 2.115, "share_of_its_oxygens_on_Si": 0.62, "share_of_its_oxygens_on_Hf": 0.31}, "Sr": {"effective_coordination_number": 5.12, "oxygen_bond_angstrom": 2.515, "share_of_its_oxygens_on_Si": 0.65, "share_of_its_oxygens_on_Hf": 0.35}}, "Si_O_Si_bridges": 37, "oxygens_on_one_Si": 22, "O_O_bonds": 0}, "structure_from_the_learned_potentials": {"cell_angstrom": [10.5, 10.5, 29.0], "elements": "O Si O O Si O O O O O O O Si Si O O Si Si O O Si O O O O O O Si Si O Si Si O Si Si Si O Si O O O Si Si O O O O O Si Si O O Si Si O O O O O O Si O O O O Si O O O O Si O O O O Hf O O Hf O O O O O O O Hf O O O O O O Hf O O O O Hf O O O Hf Hf O O Hf Hf O O O O O O O O Hf O Hf O Hf Hf O Hf O Hf O Hf O Hf Hf O Hf O O Hf O Hf Hf O O Hf O Hf Ce O Ce O O Ce O O Ce Sr O O O Sr O Sr Sr O O O", "tags": "11101010001001110000010010011111101100010101111100010010000101001011001012222211221111222121212211221211112221111112122212222121211121212221121111111111111111111111", "positions_angstrom": [[2.186, 7.748, 9.93], [0.325, 5.546, 15.565], [2.495, 5.22, 9.932], [10.174, 3.996, 5.021], [7.188, 1.768, 14.769], [6.128, 1.006, 5.498], [5.612, 1.095, 10.052], [4.032, 7.667, 8.122], [0.287, 7.834, 7.336], [8.171, 8.088, 7.686], [5.535, 10.106, 12.352], [9.475, 1.37, 5.412], [5.433, 10.312, 6.393], [3.424, 3.976, 9.345], [9.868, 8.816, 9.659], [0.907, 0.662, 14.113], [9.619, 8.668, 8.086], [2.504, 10.096, 6.654], [2.319, 4.42, 5.399], [2.261, 8.677, 5.852], [0.765, 8.012, 5.792], [6.932, 6.6, 9.766], [1.303, 0.606, 6.281], [10.314, 9.224, 5.181], [7.084, 0.928, 16.157], [5.412, 8.695, 6.075], [7.575, 3.194, 5.322], [2.227, 2.202, 11.267], [5.306, 10.15, 10.744], [4.466, 6.888, 10.874], [6.014, 7.415, 10.789], [8.68, 4.142, 13.781], [10.235, 4.063, 9.579], [4.936, 7.294, 6.818], [6.53, 5.884, 14.706], [2.88, 6.536, 10.803], [6.409, 2.52, 7.625], [6.594, 1.3, 8.686], [6.242, 6.45, 7.265], [4.786, 3.91, 10.114], [8.523, 5.543, 8.244], [9.886, 8.428, 11.274], [10.264, 0.127, 6.065], [8.04, 1.32, 9.298], [1.779, 3.543, 12.096], [10.241, 6.979, 16.087], [8.59, 9.244, 11.93], [6.159, 8.912, 10.133], [9.132, 2.937, 5.729], [0.816, 5.0, 5.653], [6.099, 10.469, 7.876], [3.803, 9.626, 10.36], [6.217, 2.586, 6.0], [9.75, 4.507, 8.118], [9.789, 6.822, 11.379], [9.269, 3.171, 7.333], [0.504, 5.069, 7.251], [4.152, 6.164, 5.941], [0.719, 6.55, 5.088], [10.357, 4.418, 16.647], [3.755, 4.588, 6.172], [6.57, 7.447, 12.275], [2.544, 9.824, 8.246], [3.454, 4.271, 7.736], [0.552, 9.185, 12.075], [7.463, 6.754, 8.258], [4.988, 5.519, 14.875], [7.079, 2.806, 18.074], [3.888, 0.28, 6.252], [4.923, 3.544, 5.673], [3.218, 8.683, 9.15], [9.679, 10.195, 7.528], [6.955, 9.276, 17.803], [2.705, 2.424, 21.959], [10.479, 2.415, 22.154], [4.109, 7.665, 22.45], [2.737, 0.667, 23.91], [7.988, 0.667, 23.911], [7.909, 0.706, 17.952], [9.969, 5.112, 14.176], [10.473, 5.912, 22.158], [7.983, 4.166, 23.925], [9.343, 4.18, 20.303], [1.262, 8.377, 19.289], [4.033, 0.619, 20.438], [9.423, 9.758, 17.917], [9.356, 4.162, 22.45], [2.733, 4.164, 23.92], [0.298, 0.66, 23.969], [6.64, 0.666, 19.564], [2.696, 5.91, 21.962], [3.341, 3.216, 16.177], [7.946, 5.91, 21.964], [4.631, 5.816, 19.344], [7.955, 2.426, 21.964], [10.479, 9.41, 22.151], [5.732, 2.378, 14.527], [4.065, 7.868, 20.284], [1.446, 2.415, 23.542], [7.985, 7.663, 23.915], [0.896, 1.26, 11.226], [5.544, 7.67, 23.979], [7.846, 5.985, 19.919], [5.783, 9.232, 19.37], [9.182, 3.331, 12.51], [4.174, 9.61, 18.318], [4.109, 4.166, 22.449], [6.697, 2.418, 23.546], [5.225, 9.415, 22.158], [7.283, 4.974, 13.516], [9.426, 2.201, 17.947], [9.358, 0.671, 20.316], [6.461, 4.57, 20.014], [4.362, 2.21, 18.473], [1.355, 3.439, 19.317], [0.294, 7.663, 23.974], [7.142, 9.075, 13.282], [5.549, 0.666, 23.972], [9.361, 7.661, 22.447], [5.542, 4.166, 23.978], [2.821, 9.481, 19.78], [4.114, 0.668, 22.446], [2.733, 7.663, 23.917], [6.693, 5.915, 23.55], [5.23, 2.419, 22.157], [10.204, 2.454, 19.716], [5.222, 5.918, 22.163], [10.12, 9.372, 19.682], [2.703, 9.414, 21.961], [3.665, 5.108, 16.356], [5.909, 2.657, 19.659], [6.344, 7.23, 19.521], [1.445, 9.41, 23.542], [5.3, 5.233, 17.65], [7.955, 9.413, 21.962], [2.863, 2.276, 19.801], [0.291, 4.162, 23.976], [9.366, 0.662, 22.444], [6.695, 9.415, 23.544], [1.909, 5.625, 15.448], [1.457, 0.679, 19.65], [1.441, 5.91, 23.546], [8.61, 9.219, 14.782], [8.433, 4.096, 17.101], [0.381, 4.982, 11.618], [6.753, 7.522, 14.742], [4.359, 1.387, 16.144], [2.048, 6.39, 12.151], [2.973, 5.876, 18.223], [10.001, 0.619, 12.914], [3.792, 10.437, 15.095], [8.718, 5.753, 18.195], [8.394, 7.977, 16.359], [5.56, 2.782, 11.995], [8.307, 3.04, 15.038], [2.468, 2.644, 9.669], [7.672, 0.846, 13.547], [2.795, 9.87, 12.915], [3.474, 1.525, 11.98], [10.31, 1.574, 9.153], [0.736, 5.871, 18.99], [9.258, 7.633, 20.28], [7.543, 5.491, 15.949], [4.074, 3.966, 20.311]]}, "structure_after_r2SCAN": {"cell_angstrom": [10.5, 10.5, 29.0], "elements": "O Si O O Si O O O O O O O Si Si O O Si Si O O Si O O O O O O Si Si O Si Si O Si Si Si O Si O O O Si Si O O O O O Si Si O O Si Si O O O O O O Si O O O O Si O O O O Si O O O O Hf O O Hf O O O O O O O Hf O O O O O O Hf O O O O Hf O O O Hf Hf O O Hf Hf O O O O O O O O Hf O Hf O Hf Hf O Hf O Hf O Hf O Hf Hf O Hf O O Hf O Hf Hf O O Hf O Hf Ce O Ce O O Ce O O Ce Sr O O O Sr O Sr Sr O O O", "tags": "11101010001001110000010010011111101100010101111100010010000101001011001012222211221111222121212211221211112221111112122212222121211121212221121111111111111111111111", "positions_angstrom": [[2.179, 7.741, 9.921], [0.207, 5.586, 15.595], [2.486, 5.221, 9.94], [10.174, 3.996, 5.021], [7.184, 1.778, 14.739], [6.128, 1.006, 5.498], [5.588, 1.102, 10.03], [4.032, 7.667, 8.122], [0.287, 7.834, 7.336], [8.171, 8.088, 7.686], [5.556, 10.127, 12.326], [9.475, 1.37, 5.412], [5.433, 10.312, 6.393], [3.414, 3.978, 9.345], [9.875, 8.815, 9.664], [1.008, 0.564, 14.192], [9.619, 8.668, 8.086], [2.504, 10.096, 6.654], [2.319, 4.42, 5.399], [2.261, 8.677, 5.852], [0.765, 8.012, 5.792], [6.939, 6.601, 9.769], [1.303, 0.606, 6.281], [10.314, 9.224, 5.181], [7.089, 0.944, 16.127], [5.412, 8.695, 6.075], [7.575, 3.194, 5.322], [2.215, 2.197, 11.297], [5.304, 10.156, 10.72], [4.469, 6.898, 10.85], [6.014, 7.427, 10.774], [8.623, 4.202, 13.756], [10.241, 4.062, 9.577], [4.936, 7.294, 6.818], [6.452, 5.926, 14.68], [2.884, 6.541, 10.8], [6.409, 2.52, 7.625], [6.594, 1.3, 8.686], [6.242, 6.45, 7.265], [4.778, 3.928, 10.112], [8.523, 5.543, 8.244], [9.9, 8.424, 11.275], [10.264, 0.127, 6.065], [8.029, 1.308, 9.319], [1.785, 3.529, 12.145], [10.142, 6.995, 16.212], [8.615, 9.247, 11.95], [6.166, 8.922, 10.113], [9.132, 2.937, 5.729], [0.816, 5.0, 5.653], [6.099, 10.469, 7.876], [3.806, 9.61, 10.359], [6.217, 2.586, 6.0], [9.75, 4.507, 8.118], [9.777, 6.826, 11.398], [9.269, 3.171, 7.333], [0.504, 5.069, 7.251], [4.152, 6.164, 5.941], [0.719, 6.55, 5.088], [10.236, 4.434, 16.658], [3.755, 4.588, 6.172], [6.558, 7.471, 12.265], [2.544, 9.824, 8.246], [3.454, 4.271, 7.736], [0.579, 9.168, 12.078], [7.463, 6.754, 8.258], [4.9, 5.606, 14.846], [6.881, 2.8, 18.029], [3.888, 0.28, 6.252], [4.923, 3.544, 5.673], [3.213, 8.676, 9.143], [9.679, 10.195, 7.528], [6.762, 9.319, 17.799], [2.442, 2.42, 21.946], [10.216, 2.412, 22.141], [3.846, 7.662, 22.436], [2.474, 0.663, 23.897], [7.726, 0.664, 23.897], [7.745, 0.718, 17.984], [9.862, 5.205, 14.202], [10.21, 5.909, 22.145], [7.72, 4.163, 23.912], [9.113, 4.168, 20.302], [1.047, 8.353, 19.29], [3.799, 0.604, 20.418], [9.239, 9.744, 17.93], [9.093, 4.159, 22.436], [2.47, 4.161, 23.906], [0.035, 0.657, 23.956], [6.395, 0.694, 19.538], [2.433, 5.906, 21.949], [3.294, 3.268, 16.053], [7.683, 5.906, 21.951], [4.43, 5.816, 19.323], [7.692, 2.422, 21.95], [10.216, 9.407, 22.137], [5.737, 2.403, 14.491], [3.841, 7.861, 20.284], [1.184, 2.411, 23.528], [7.722, 7.66, 23.902], [0.869, 1.272, 11.257], [5.281, 7.666, 23.966], [7.63, 5.99, 19.896], [5.573, 9.249, 19.343], [9.168, 3.416, 12.494], [3.961, 9.573, 18.299], [3.846, 4.163, 22.436], [6.434, 2.415, 23.533], [4.962, 9.411, 22.144], [7.214, 5.017, 13.5], [9.25, 2.225, 17.957], [9.1, 0.675, 20.289], [6.239, 4.579, 20.01], [4.125, 2.205, 18.426], [1.146, 3.437, 19.315], [0.031, 7.66, 23.961], [7.136, 9.103, 13.258], [5.286, 0.663, 23.958], [9.098, 7.658, 22.433], [5.279, 4.163, 23.965], [2.607, 9.46, 19.754], [3.852, 0.665, 22.432], [2.47, 7.66, 23.903], [6.43, 5.912, 23.536], [4.967, 2.416, 22.143], [10.003, 2.456, 19.737], [4.959, 5.914, 22.15], [9.932, 9.382, 19.699], [2.44, 9.41, 21.948], [3.554, 5.159, 16.301], [5.684, 2.68, 19.588], [6.138, 7.236, 19.466], [1.182, 9.407, 23.528], [5.138, 5.203, 17.648], [7.692, 9.41, 21.949], [2.647, 2.267, 19.774], [0.028, 4.158, 23.962], [9.103, 0.659, 22.431], [6.432, 9.412, 23.53], [1.785, 5.676, 15.428], [1.215, 0.658, 19.661], [1.178, 5.907, 23.532], [8.59, 9.206, 14.794], [8.301, 4.081, 17.075], [0.395, 4.983, 11.611], [6.697, 7.563, 14.73], [4.294, 1.438, 16.05], [2.079, 6.404, 12.162], [2.807, 5.888, 18.18], [10.086, 0.563, 12.994], [3.993, 10.369, 15.047], [8.53, 5.724, 18.193], [8.272, 8.0, 16.381], [5.552, 2.772, 11.959], [8.271, 3.08, 15.008], [2.462, 2.65, 9.701], [7.707, 0.853, 13.539], [2.854, 9.79, 12.93], [3.464, 1.488, 11.983], [10.294, 1.576, 9.171], [0.556, 5.875, 18.912], [9.018, 7.651, 20.266], [7.424, 5.511, 15.943], [3.845, 3.955, 20.286]]}, "run_times": ["melt and quench of 2 cells with the learned potential PET-MAD, 64 runs (164 atoms): 2,319 to 6,924 s each on 4 vCPUs (AMD EPYC, Intel Xeon).", "r²SCAN relaxation, 128 runs (164 atoms): 512 to 8,379 s each on 16 vCPUs (AMD EPYC, Intel Xeon).", "HSE06 single point, 4 runs (164 atoms): 915 to 1,430 s each on 16 vCPUs (Intel Xeon)."]}